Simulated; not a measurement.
{"formula": "ScCo2C", "space_group": "P6_222", "property": "relaxed structure and formation energy", "method": {"name": "r²SCAN", "program": "dft", "known_error": "On magnetic metals in our tests, it missed measured formation enthalpies by 0.08 eV per atom and volumes by 2% on average. Its competing phases and elements may have used any of our builds. Put on one zero, their energies agreed within 0.13 meV per atom in nine of ten, but about one magnetic run in fifty ended in another state."}, "notes": ["A learned potential took the relaxation's first steps, and DFT finished it. No distortion of lower symmetry was looked for, except any that an order of spins or orbitals brings, so the crystal may be unstable against one.", "The hull is built from a list of measured and predicted phases of these elements, in the same method. Most of those were relaxed by a learned potential and then loosely by DFT, which in a few left the potential's cell as it was.", "In our tests the cohesive energies of 22 transition metals missed by 0.4 eV per atom on average, and a compound carries its elements' errors in proportion.", "The states at the Fermi level are averaged over about 0.1 eV.", "The formation energy is relative to hcp Sc (ferromagnetic in r²SCAN, unlike the real metal; the moments lower that metal by about 40 meV per Sc atom), ferromagnetic fcc Co (lower in r²SCAN than its usual form) and graphite.", "Our list of phases has no other structure of this formula, so none was compared.", "r²SCAN puts the magnetic metals Cr, Fe and Co too low in energy beside many of their compounds, so one that has been made can seem unstable, most of all where that element is among its competing phases. In our tests, the formation energies of CoSb, Co₂P, Zr₂Co, HfCo₂, FeGe, FeSi and Cr₃Si lay about 0.1 to 0.2 eV per atom above measured ones, but those of Pt's alloys with Cr or Fe (CrPt₃, FePt, FePt₃ and Fe₃Pt) lay about as far below.", "r²SCAN can give a metal moments that are too large, or that the real one lacks, and can choose the wrong order."], "caution": "Some of these results are doubtful; see the notes after them.", "structure": {"cell": {"a": 4.685, "c": 7.166}, "sites": [["Sc", "3c", 0.5, 0, 0], ["Co", "6i", 0.1489, 0.2978, 0], ["C", "3d", 0.5, 0, 0.5]], "relaxed_in": "r²SCAN", "before_relaxation": {"source": "a calculated one, made by putting other elements into a structure from the Materials Project or the Crystallography Open Database and relaxing it with the learned potential PET-OMat", "space_group": "P6_222", "cell": {"a": 4.734, "c": 7.058}, "sites": [["Sc", "3c", 0.5, 0, 0], ["Co", "6i", 0.1484, 0.2968, 0], ["C", "3d", 0.5, 0, 0.5]]}}, "values": {"formation_energy_eV_per_atom": -0.247, "energy_above_hull_meV_per_atom": 72, "cohesive_energy_eV_per_atom": 5.52, "band_gap_eV": 0.0, "states_at_fermi_level_per_eV_per_atom": 0.33, "unenhanced_sommerfeld_coefficient_mJ_per_K2_per_mol_of_atoms": 0.79, "density_g_per_cm3": 6.39, "volume_Å3_per_atom": 11.35, "magnetic_order": "ferrimagnetic", "kind_of_order_is_decided_in_this_method": false, "net_moment_μB_per_formula_unit": 0.36, "dimensions_of_bonding": 3, "is_polar": false, "nearest_neighbours_Å": {"Co–C": 1.86, "Sc–C": 2.63}, "neighbours": {"Sc": "4 C at 2.63 Å, 10 Co (4 at 2.64, 4 at 2.78 and 2 at 2.85 Å) and 4 Sc at 3.35 Å", "Co": "2 C at 1.86 Å (128° apart), 5 Co (1 at 2.42, 2 at 2.68 and 2 at 2.86 Å) and 5 Sc (2 at 2.64, 2 at 2.78 and 1 at 2.85 Å)", "C": "4 Co at 1.86 Å and 4 Sc at 2.63 Å [CCo₄Sc₄ triangular dodecahedron]"}, "lowest_mixture_of_other_formulas": [{"formula": "Sc3CoC4", "space_group": "Immm", "share_of_atoms": 0.5, "formation_energy_eV_per_atom": -0.535, "structure_is_from": "the Materials Project"}, {"formula": "Co", "share_of_atoms": 0.312}, {"formula": "ScCo2", "space_group": "Fd-3m", "share_of_atoms": 0.188, "formation_energy_eV_per_atom": -0.275, "structure_is_from": "the Materials Project"}], "energy_above_that_mixture_meV_per_atom": 72}, "notes_on_the_results": {"notes": ["Through its 4 C, Sc shares corners with 12 Sc (Sc–C–Sc 79 to 127°). That count leaves out Co.", "The magnetic order is undecided, since the lowest states are too close to rank with confidence."]}, "run_times": {"relaxation_and_ground_state": ["The learned potential PET-OMat, first guess at the structure, which DFT may not use (12 atoms): 12 s on 4 vCPUs (AMD EPYC).", "r²SCAN single point, 12 runs: from 6 s (12 atoms, 320 k-points, light settings) to 6.1 min (24 atoms, 160 k-points, spin-polarised, light settings) on 4 vCPUs, summing to 13 min.", "r²SCAN relaxation, 4 runs (12 atoms, spin-polarised): from 53 s (384 k-points, 9 steps) to 4.7 min (384 k-points, 6 steps) on 4 vCPUs, summing to 10 min.", "r²SCAN relaxation (12 atoms, 648 k-points, spin-polarised, 2 steps): 5 s on one H100 GPU.", "r²SCAN single point, 7 runs (spin-polarised, light settings): from 80 s to 12 min (both of those: 12 atoms, 320 k-points) on 4 vCPUs, summing to 35 min.", "r²SCAN single point (12 atoms, 320 k-points, spin-polarised, light settings): 32 s on one H100 GPU.", "r²SCAN single point (12 atoms, 320 k-points, spin-polarised, light settings): 2.6 min on 16 vCPUs (AMD EPYC).", "r²SCAN single point with band energies (12 atoms, 648 k-points, bands at 442 k-points, spin-polarised): 8.3 min on 4 vCPUs (Intel Xeon Platinum 8259CL).", "Together these used 5.1 vCPU-hours and 36 s of an H100."]}}